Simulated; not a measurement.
{"formula": "Hf2ZrN2", "space_group": "R-3m", "property": "orbital make-up of the electronic states", "method": {"name": "r²SCAN, with Löwdin's projections of the states", "program": "our DFT code", "known_error": "In our tests on 61 crystals, our DFT code and VASP agreed within 0.05 eV on a centre and 1 point on a share nine times in ten, but another choice of orbitals often changes a share by 10 to 60% of itself, and typically moves a centre by 0.1 eV, or by 0.3 for an early metal's d and 0.7 for a metal's p."}, "notes": ["Our DFT code projects the states on free atoms' orbitals, made orthogonal by Löwdin's method, and our own script averages over energy, so counts and shares are approximate.", "A shell's centre is the mean energy of the middle 80% of its filled states, over all its element's atoms, and its marks are the means around their 10% and 90% points. Its count includes its share of the bonds, so a formally empty shell has one too.", "What a shell has below the lowest energy that is counted, as in the 2s bands of N, O and F, is left out, so its count can be short.", "Energies are from the Fermi level, and states are counted down to −12 eV. A shell may have gaps between its marks, so its centre is a mean and needn't be a level. Weight in a distant band can pull a mark far out, and the centre too.", "Densities of states are of both spins, and are converged to about 5%, except beside narrow peaks and in dips. Those at the Fermi level are averaged over about 0.1 eV, so beside a steep edge they take in its tail.", "The rest of the states lies in shells that aren't named, such as most elements' outer s, or in no orbital, as between the atoms. Most metals' empty p shells aren't projected on, so their neighbours' counts and shares take in part of that weight.", "These states are calculated without spin–orbit coupling, which would split Hf 5d."], "structure": {"cell": {"a": 3.23, "c": 23.367}, "sites": [["Hf", "6c", 0, 0, 0.221], ["Zr", "3a", 0, 0, 0], ["N", "6c", 0, 0, 0.3903]], "relaxed_in": "r²SCAN", "starting_structure": "a calculated one, made by putting other elements into a structure from the Materials Project or the Crystallography Open Database and relaxing it with the learned potential PET-OMat"}, "values": {"filled_shells": {"Hf 5d": {"electrons_per_atom": 2.7, "centre_eV": -2.29, "lower_mark_eV": -5.8, "upper_mark_eV": -0.4}, "Zr 4d": {"electrons_per_atom": 2.5, "centre_eV": -4.21, "lower_mark_eV": -6.7, "upper_mark_eV": -0.9}, "N 2p": {"electrons_per_atom": 4.1, "centre_eV": -5.3, "lower_mark_eV": -6.6, "upper_mark_eV": -3.7}}, "states_at_the_fermi_level_per_eV_per_atom": 0.27, "mean_states_per_eV_per_atom_in_ranges_from_the_fermi_level": {"−1.5 to 0 eV": 0.52, "−0.3 to 0 eV": 0.33, "0 to 0.3 eV": 0.27, "0 to 1.5 eV": 0.34}, "shares_at_the_fermi_level_percent": {"Hf 5d": 60, "Zr 4d": 20, "N 2p": 12, "the rest": 7}, "states_at_the_fermi_level_per_eV_per_atom_of_its_element": {"Hf 5d": 0.41, "Zr 4d": 0.27, "N 2p": 0.08}}, "ground_state": {"method": "r²SCAN", "program": "our DFT code", "energy_above_hull_meV_per_atom": 0, "magnetic_order": "none"}, "notes_on_the_results": {"notes": ["Within 1.5 eV of the Fermi level the density of states, per eV and atom and averaged over about 0.1 eV, is highest (0.69) at −0.45 eV. It stays above half of that from −1.58 to −0.18 eV. Within 1.5 eV of the Fermi level it is lowest (0.26) at +0.05 eV."]}, "run_times": {"this_property": ["Our DFT code, r²SCAN single point with density of states (5 atoms, 13×13×13 k-mesh, 24×24×24 k-mesh for the density of states): 20 s on 16 vCPUs (AMD EPYC)."]}}